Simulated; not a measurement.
{"formula": "Rh4GaGe3", "space_group": "R3", "property": "orbital make-up of the electronic states", "method": {"name": "r²SCAN, with Löwdin's projections of the states", "program": "our DFT code", "known_error": "In our tests on 61 crystals, our DFT code and VASP agreed within 0.05 eV on a centre and 1 point on a share nine times in ten, but another choice of orbitals often changes a share by 10 to 60% of itself, and typically moves a centre by 0.1 eV, or by 0.3 for an early metal's d and 0.7 for a metal's p."}, "notes": ["Our DFT code projects the states on free atoms' orbitals, made orthogonal by Löwdin's method, and our own script averages over energy, so counts and shares are approximate.", "A shell's centre is the mean energy of the middle 80% of its filled states, over all its element's atoms, and its marks are the means around their 10% and 90% points. Its count includes its share of the bonds, so a formally empty shell has one too.", "Energies are from the Fermi level, and states are counted down to −12 eV, or −17 for Ga 4s, Ga 4p, Ge 4s and Ge 4p. A shell may have gaps between its marks, so its centre is a mean and needn't be a level. Weight in a distant band can pull a mark far out, and the centre too.", "Densities of states are of both spins, and are converged to about 5%, except beside narrow peaks and in dips. Those at the Fermi level are averaged over about 0.1 eV, so beside a steep edge they take in its tail.", "The rest of the states lies in shells that aren't named, such as most elements' outer s, or in no orbital, as between the atoms. Most metals' empty p shells aren't projected on, so their neighbours' counts and shares take in part of that weight."], "values": {"filled_shells": {"Rh 4d": {"electrons_per_atom": 8.4, "centre_eV": -2.86, "lower_mark_eV": -5.4, "upper_mark_eV": -0.9}, "Ga 4s": {"electrons_per_atom": 1.1, "centre_eV": -7.18, "lower_mark_eV": -10.1, "upper_mark_eV": -2.7}, "Ga 4p": {"electrons_per_atom": 2.1, "centre_eV": -4.35, "lower_mark_eV": -10.0, "upper_mark_eV": -1.2}, "Ge 4s": {"electrons_per_atom": 1.3, "centre_eV": -9.4, "lower_mark_eV": -11.6, "upper_mark_eV": -3.7}, "Ge 4p": {"electrons_per_atom": 2.6, "centre_eV": -4.45, "lower_mark_eV": -8.2, "upper_mark_eV": -1.5}}, "states_at_the_fermi_level_per_eV_per_atom": 0.61, "mean_states_per_eV_per_atom_in_ranges_from_the_fermi_level": {"−1.5 to 0 eV": 0.66, "−0.3 to 0 eV": 0.73, "0 to 0.3 eV": 0.42, "0 to 1.5 eV": 0.29}, "shares_at_the_fermi_level_percent": {"Rh 4d": 71, "Ge 4p": 17, "Ga 4p": 4, "Ge 4s": 4, "Ga 4s": 1, "the rest": 3}, "states_at_the_fermi_level_per_eV_per_atom_of_its_element": {"Rh 4d": 0.87, "Ga 4s": 0.048, "Ga 4p": 0.22, "Ge 4s": 0.069, "Ge 4p": 0.27}}, "structure": {"cell": {"a": 6.835, "c": 8.482}, "sites": [["Rh", "3a", 0, 0, 0], ["Rh", "9b", 0.0079, 0.7519, 0.4842], ["Ga", "3a", 0, 0, 0.7034], ["Ge", "9b", 0.1025, 0.3868, 0.9183]], "relaxed_in": "r²SCAN", "starting_structure": "a calculated one from the Materials Project"}, "ground_state": {"method": "r²SCAN", "program": "our DFT code", "energy_above_hull_meV_per_atom": 57, "magnetic_order": "none"}, "notes_on_the_results": {"notes": ["Within 1.5 eV of the Fermi level the density of states, per eV and atom and averaged over about 0.1 eV, is highest (0.94) at the lower end of that range. Within 1.5 eV of the Fermi level it is lowest (0.089) at +0.45 eV."]}, "run_times": {"this_property": ["Our DFT code, r²SCAN single point with density of states (8 atoms, 8×8×8 k-mesh, 14×14×14 k-mesh for the density of states): 45 s on 16 vCPUs (AMD EPYC)."]}}